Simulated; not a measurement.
{"formula": "Ba2Zn6GaAl", "space_group": "C2/m", "property": "plasma frequency and Fermi velocity", "method": {"name": "r²SCAN", "program": "The DFT code and BoltzTraP2 26.3.1", "known_error": "In our tests on 28 metals, its plasma frequencies missed the measured ones by 13% in the median and were mostly too high, most of all in the magnets Fe and FeSn, at 1.7 and 2.6 times the measured."}, "notes": ["BoltzTraP2 interpolated the bands from 1876 irreducible k-points. The sums over the Fermi surface are at 300 K, without spin–orbit coupling. The plasma frequency is Drude's, unscreened. All electrons are taken to have one mean free path λ, which isn't calculated. Correlations that make electrons heavier are left out."], "structure": {"cell": {"a": 13.027, "b": 5.42, "c": 8.613, "beta": 131.55}, "sites": [["Ba", "4i", 0.2531, 0, 0.8196], ["Zn", "4i", 0.2524, 0, 0.4142], ["Zn", "8j", 0.0394, 0.246, 0.2896], ["Ga", "2a", 0, 0, 0], ["Al", "2d", 0, 0.5, 0.5]], "relaxed_in": "r²SCAN", "starting_structure": "a calculated one from the Alexandria database"}, "values": {"plasma_frequency_eV": 3.61, "rms_fermi_velocity_1e5_m_per_s": 4.99, "resistivity_times_mean_free_path_1e-16_ohm_m2": 20.4, "lowest_plasma_frequency_eV": 2.48, "highest_plasma_frequency_eV": 4.18, "resistivity_times_mean_free_path_along_best_axis_1e-16_ohm_m2": 15.7, "resistivity_times_mean_free_path_along_worst_axis_1e-16_ohm_m2": 34.6}, "ground_state": {"method": "r²SCAN", "program": "dft", "energy_above_hull_meV_per_atom": 91, "magnetic_order": "none"}, "notes_on_the_results": {"notes": ["The plasma frequency is 4.18 eV along c, 3.95 along b and 2.48 normal to the bc plane, with a root mean square of 3.61. On their own k-mesh, these sums have 0.46 states per eV and atom at the Fermi level.", "The resistivity times λ is 15.7 × 10⁻¹⁶ Ω m² along c, 18.5 along b and 34.6 normal to the bc plane, with a harmonic mean of 20.4."]}, "run_times": {"this_property": ["r²SCAN single point with band energies, 7 runs (10 atoms, 240 k-points): from 14 s (bands at 106 k-points) to 38 s (bands at 1,876 k-points) on 16 vCPUs (AMD EPYC), summing to 2.8 min.", "BoltzTraP2, band interpolation and Boltzmann transport, 4 runs (10 atoms, 5 bands): from 3 s (106 irreducible k-points) to 15 s (1,876 irreducible k-points) on 4 vCPUs (AMD EPYC), summing to 27 s.", "Together these used 46 vCPU-minutes."]}}